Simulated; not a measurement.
{"formula": "LiCa2Rh2", "space_group": "Immm", "property": "magnetic ground state among collinear orders", "method": {"name": "r²SCAN", "program": "dft", "known_error": "On metals with no moment on V to Ni or in an f shell in our tests, it told rightly whether a magnet has a net moment or is an antiferromagnet in 4 of 7, gave moments to 7 of 18 that have no magnetic order, and made weak magnets' moments several times too large. Its competing phases and elements may have used any of our builds. Put on one zero, their energies agreed within 0.13 meV per atom in nine of ten, but about one magnetic run in fifty ended in another state."}, "notes": ["The moments are spins alone, and a site's is that within a sphere whose radius is about 0.4 of its atom's shortest bond.", "r²SCAN can give a metal moments that are too large, or that the real one lacks, and can choose the wrong order."], "caution": "Some of these results are doubtful; see the notes after them.", "structure": {"cell": {"a": 4.444, "b": 5.211, "c": 8.87}, "sites": [["Li", "2a", 0, 0, 0], ["Ca", "4j", 0.5, 0, 0.3056], ["Rh", "4h", 0, 0.246, 0.5]], "relaxed_in": "r²SCAN", "starting_structure": "a calculated one from the Alexandria database"}, "values": {"magnetic_order": "antiferromagnetic", "kind_of_order_is_decided_in_this_method": true, "net_moment_μB_per_formula_unit": 0.0, "site_moments_μB": {"Rh": [0.51, -0.51]}, "list_of_orders": [{"order": "the ground state's order (spins opposed in all of the Rh–Rh pairs at 4.44 Å and half at 4.96 Å)", "energy_meV_per_magnetic_atom": -6.0}, {"order": "spins opposed in none of the Rh–Rh pairs at 4.44 Å and all at 4.96 Å", "energy_meV_per_magnetic_atom": -5.1}, {"order": "parallel spins", "energy_meV_per_magnetic_atom": 0}, {"order": "no moments", "energy_meV_per_magnetic_atom": 33}]}, "ground_state": {"method": "r²SCAN", "program": "dft", "energy_above_hull_meV_per_atom": 0}, "notes_on_the_results": {"notes": ["By their coarse meshes of k-points, the list's energies can be several meV off.", "Spins are parallel out to 2.65 Å, and opposed in all of the Rh–Rh pairs at 4.44 Å and in half at 4.96 Å. The spins form alternating (101) layers, 4.0 Å apart.", "This is the lowest state found from 11 collinear starts. The list's distances and energies, per Rh, are from rougher runs with fewer k-points, on the structure relaxed from parallel spins. With the full k-points, and relaxed only where that promised a gain, this state lies 7.3 meV per Rh below parallel spins. Relaxing this order promised next to no gain, so its structure is the one to which the parallel start relaxed.", "The ground state leaves out spin–orbit coupling, which is strong on Rh, and can change or remove the moments, and with them the order and any gap."]}}